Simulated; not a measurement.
{"formula": "K2Mo2O7", "space_group": "P-1", "property": "the electronic and static permittivities, Born charges and optical vibrations at Γ", "method": {"name": "the dielectric response, starting from the crystal as relaxed in r²SCAN0", "program": "our DFT code", "run_in": "r²SCAN0", "as_run": ["Our DFT code calculated the response to a field and the vibrations at Γ by perturbation theory in r²SCAN0, for the relaxed crystal. The force constants come from a coarser k-mesh than usual, and are corrected by the change that r²SCAN shows between the two."], "by_quantity": ["birefringence: r²SCAN0, of the electrons alone, at long wavelengths; in size", "refractive index: r²SCAN0, of the electrons alone, at long wavelengths"], "in_general": "Perturbation theory gives the electronic permittivity and, except in most magnets, the Born charges. Where it can't take the ground state's functional, another stands in. Harmonic vibrations give the ions' part. Against measurements, r²SCAN's electronic permittivity was typically 5% off (HSE06's 2%), at worst 31% high or 66% low, and the top frequency 3%. Across 120 crystals, r²SCAN's static permittivity was typically 4% off below 20, and 21% above. Our DFT code gives the electrons' response and force constants. A repeat uses VASP. Our own scripts take slopes where runs give only forces or Berry phases, impose symmetry and sum rules, find the modes, and apply Gonze and Lee's formulas."}, "notes": ["Our DFT code calculated the response to a field and the vibrations at Γ by perturbation theory in r²SCAN0, for the relaxed crystal. The force constants come from a coarser k-mesh than usual, and are corrected by the change that r²SCAN shows between the two."], "structure": {"cell": {"a": 6.95, "b": 7.206, "c": 7.534, "alpha": 82.15, "beta": 68.39, "gamma": 85.81}, "sites": [["K", "2i", 0.1951, 0.3381, 0.3433], ["K", "2i", 0.2608, 0.8806, 0.0646], ["Mo", "2i", 0.2547, 0.4115, 0.8054], ["Mo", "2i", 0.3275, 0.8504, 0.5543], ["O", "2i", 0.0073, 0.5912, 0.1514], ["O", "2i", 0.1213, 0.96, 0.7108], ["O", "2i", 0.2138, 0.7096, 0.4554], ["O", "2i", 0.3234, 0.2722, 0.9793], ["O", "2i", 0.3504, 0.6485, 0.7659], ["O", "2i", 0.3802, 0.3139, 0.5926], ["O", "2i", 0.4424, 0.0316, 0.3597]], "relaxed_in": "r²SCAN0", "starting_structure": "a measured one from the Crystallography Open Database"}, "values": {"electronic_permittivity": 2.92, "static_permittivity": 10.0, "refractive_index": 1.71, "birefringence": 0.177, "lowest_optical_vibration_at_Γ_in_cm⁻¹": 48, "highest_vibration_at_Γ_without_the_longitudinal_shift_in_cm⁻¹": 1003, "highest_vibration_at_Γ_with_the_longitudinal_shift_in_cm⁻¹": 1011}, "notes_on_the_results": {"notes": ["Electronic permittivity ε∞, with the ions held: principal values of 2.60, 2.96 and 3.21, with a mean of 2.92. Well below the gap and above the vibrations, the mean gives a refractive index of 1.710, and the birefringence is 0.177.", "Born charges in e, as means over directions, with their range over an element's sites: K +1.28 to +1.34, Mo +4.35 to +5.13, O −2.13 to −1.49.", "Static permittivity, with the ions free and the cell held: principal values of 6.28, 9.46 and 14.4, with a mean of 10.0. Of the 7.12 that the ions add to the mean, 1.23 comes from the vibration at 82 cm⁻¹ (kinetic energy 59% K, 26% O and 15% Mo), 1.05 from that at 104 cm⁻¹ (75% K and 18% O) and 0.78 from that at 75 cm⁻¹ (58% K, 28% O and 14% Mo). The polar vibrations' mean frequency, weighted by what each adds and taken over inverse squares, is 113 cm⁻¹.", "Optical vibrations at Γ, without the longitudinal shift, run from 48 to 1003 cm⁻¹, and number 63. The lowest one's kinetic energy is 41% K, 37% O and 22% Mo, and the highest one's 91% O. With the field that a long polar wave brings, the highest frequency in any direction is 1011 cm⁻¹."]}, "run_times": {"this_calculation": ["Our DFT code, r²SCAN0 DFPT Γ-point phonons with their ground state (22 atoms, 12 k-points): 63 min on 16 vCPUs (AMD EPYC).", "Our DFT code, r²SCAN DFPT Γ-point phonons with their ground state, 2 runs (22 atoms): 20 s (12 k-points) and 87 s (36 k-points) on 16 vCPUs (AMD EPYC).", "Our DFT code, r²SCAN0 single point (22 atoms, 8 k-points): 27 s on 16 vCPUs (AMD EPYC).", "Our DFT code, r²SCAN0 DFPT permittivity and Born charges with their ground state (22 atoms, 8 k-points): 10 min on 16 vCPUs (AMD EPYC).", "Together these used 20 vCPU-hours."]}}